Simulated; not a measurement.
{"formula": "SrMg8Rh4", "space_group": "I4/mmm", "property": "plasma frequency and Fermi velocity", "method": {"name": "r²SCAN", "program": "The DFT code and BoltzTraP2 26.3.1", "known_error": "In our tests on 28 metals, its plasma frequencies missed the measured ones by 13% in the median and were mostly too high, most of all in the magnets Fe and FeSn, at 1.7 and 2.6 times the measured."}, "notes": ["BoltzTraP2 interpolated the bands from 4284 irreducible k-points. The sums over the Fermi surface are at 300 K, without spin–orbit coupling. The plasma frequency is Drude's, unscreened. All electrons are taken to have one mean free path λ, which isn't calculated. Correlations that make electrons heavier are left out."], "values": {"plasma_frequency_eV": 4.36, "rms_fermi_velocity_1e5_m_per_s": 5.55, "resistivity_times_mean_free_path_1e-16_ohm_m2": 15.6, "lowest_plasma_frequency_eV": 3.42, "highest_plasma_frequency_eV": 4.76, "resistivity_times_mean_free_path_along_best_axis_1e-16_ohm_m2": 13.3, "resistivity_times_mean_free_path_along_worst_axis_1e-16_ohm_m2": 23.6}, "structure": {"cell": {"a": 9.204, "c": 5.784}, "sites": [["Sr", "2a", 0, 0, 0], ["Mg", "8i", 0.3316, 0, 0], ["Mg", "8j", 0.2719, 0.5, 0], ["Rh", "8f", 0.25, 0.25, 0.25]], "relaxed_in": "r²SCAN", "starting_structure": "a calculated one from the Alexandria database"}, "ground_state": {"method": "r²SCAN", "program": "dft", "energy_above_hull_meV_per_atom": 63, "magnetic_order": "none"}, "notes_on_the_results": {"notes": ["The plasma frequency is 4.76 eV in the ab plane and 3.42 along c, with a root mean square of 4.36. On their own k-mesh, these sums have 0.45 states per eV and atom at the Fermi level.", "The resistivity times λ is 13.3 × 10⁻¹⁶ Ω m² in the ab plane and 23.6 along c, with a harmonic mean of 15.6."]}, "run_times": {"this_property": ["r²SCAN single point with band energies (13 atoms, 180 k-points, bands at 42 k-points): 19 s on 4 vCPUs (AMD EPYC).", "r²SCAN single point with band energies, 14 runs (13 atoms, 180 k-points): from 10 s (bands at 94 k-points) to 37 s (bands at 1,071 k-points) on 16 vCPUs (AMD EPYC), summing to 6.1 min.", "BoltzTraP2, band interpolation and Boltzmann transport, 5 runs (13 atoms, 10 bands): from 5 s (42 irreducible k-points) to 21 s (1,503 irreducible k-points) on 4 vCPUs (Intel Xeon), summing to 46 s.", "BoltzTraP2, band interpolation and Boltzmann transport (13 atoms, 10 bands, 4,284 irreducible k-points): 88 s on 32 vCPUs (AMD EPYC).", "Together these used 2.5 vCPU-hours."]}}